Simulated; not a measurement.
{"formula": "NaSn2MoF8", "space_group": "P-1", "property": "a calculation that gave no result", "of": {"calculation": "magnetocrystalline anisotropy", "settings": {"functional": "r2SCAN", "self-consistent": false}}, "method": {"name": "magnetocrystalline anisotropy, for the crystal as relaxed in r²SCAN+U (U = 2.7 eV on Mo)", "program": "dft"}, "notes": ["The remaining notes are on the crystal's structure and ground state.", "The gap in r²SCAN+U may be too narrow, but a U on Mo or W can also open a gap in a crystal that is really a metal.", "r²SCAN+U can choose the wrong magnetic order, or give one to a crystal that really has none."], "caution": "The crystal's structure or ground state is in some doubt; see the notes after the results.", "structure": {"cell": {"a": 5.556, "b": 5.395, "c": 7.889, "alpha": 68.1, "beta": 65.15, "gamma": 76.93}, "sites": [["Na", "1a", 0, 0, 0], ["Sn", "2i", 0.4298, 0.4737, 0.7996], ["Mo", "1b", 0, 0, 0.5], ["F", "2i", 0.3564, 0.1886, 0.3483], ["F", "2i", 0.0812, -0.1348, 0.752], ["F", "2i", 0.2281, 0.6612, 0.4381], ["F", "2i", 0.2986, 0.6651, 0.0489]], "relaxed_in": "r²SCAN+U (U = 2.7 eV on Mo)", "starting_structure": "a calculated one from the Alexandria database"}, "ground_state": {"method": "r²SCAN+U", "program": "dft", "energy_above_hull_meV_per_atom": 42, "magnetic_order": "ferromagnetic", "kind_of_order_is_decided_in_this_method": false}, "notes_on_the_results": {"notes": ["The anisotropy is not settled, since second variation couldn't be solved, and self-consistent runs alone aren't made for an order of so low a symmetry. The finest k-mesh has 60 points, with a smearing of 0.05 eV.", "The remaining notes are on the crystal's structure and ground state.", "The crystal's relaxation moved far from the starting structure.", "The magnetic order is undecided, since the lowest states are too close to rank with confidence.", "The gap depends on the order: in r²SCAN+U and on the same k-points, another state, with opposed spins and no net moment, has a gap that is 0.12 eV wider."]}, "run_times": {"this_calculation": ["r²SCAN single point with force-theorem magnetic anisotropy, stopped by an error (12 atoms, 60 k-points, spin-polarised): 38 s on 16 vCPUs (Intel Xeon).", "r²SCAN single point (12 atoms, 60 k-points, spin-polarised): 49 s on 4 vCPUs (Intel Xeon).", "pymatgen, Ewald sums of magnetic dipoles: 1 s on 4 vCPUs (AMD EPYC).", "Together these used 13 vCPU-minutes."]}}